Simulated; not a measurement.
{"formula": "K2In2SnO6", "space_group": "C2/m", "property": "orbital make-up of the electronic states", "method": {"name": "r²SCAN, with Löwdin's projections of the states", "program": "our DFT code", "known_error": "In our tests on 61 crystals, our DFT code and VASP agreed within 0.05 eV on a centre and 1 point on a share nine times in ten, but another choice of orbitals often changes a share by 10 to 60% of itself, and typically moves a centre by 0.1 eV, or by 0.3 for an early metal's d and 0.7 for a metal's p."}, "notes": ["Our DFT code projects the states on free atoms' orbitals, made orthogonal by Löwdin's method, and our own script averages over energy, so counts and shares are approximate.", "A shell's centre is the mean energy of the middle 80% of its filled states, over all its element's atoms, and its marks are the means around their 10% and 90% points. Its count includes its share of the bonds, so a formally empty shell has one too.", "What a shell has below the lowest energy that is counted, as in the 2s bands of N, O and F, is left out, so its count can be short.", "Energies are from the valence-band top, and states are counted down to −12 eV, or −17 for K 3p, In 5s and Sn 5s. A shell may have gaps between its marks, so its centre is a mean and needn't be a level. Weight in a distant band can pull a mark far out, and the centre too.", "The shares of the highest filled and the lowest empty state are means over any states that are degenerate with them. Those within 0.3 eV can differ, since a flatter band nearby can outweigh that state.", "These states are calculated without spin–orbit coupling, which would split In 5p and Sn 5p.", "The remaining notes are on the crystal's structure and ground state.", "The gap in r²SCAN is typically 20 to 30% too narrow, by our tests."], "caution": "Some of these results are doubtful; see the notes after them.", "structure": {"cell": {"a": 5.625, "b": 9.681, "c": 6.549, "beta": 107.15}, "sites": [["K", "4g", 0, 0.17, 0], ["In", "4h", 0, 0.3347, 0.5], ["Sn", "2c", 0, 0, 0.5], ["O", "4i", 0.2563, 0, 0.3254], ["O", "8j", 0.218, 0.1615, 0.6756]], "relaxed_in": "r²SCAN", "starting_structure": "a calculated one from the Alexandria database"}, "values": {"filled_shells": {"K 3p": {"electrons_per_atom": 6.0, "centre_eV": -11.88, "lower_mark_eV": -12.4, "upper_mark_eV": -11.6}, "In 5s": {"electrons_per_atom": 0.6, "centre_eV": -4.13, "lower_mark_eV": -5.7, "upper_mark_eV": -3.4}, "In 5p": {"electrons_per_atom": 0.7, "centre_eV": -2.44, "lower_mark_eV": -3.7, "upper_mark_eV": -1.2}, "Sn 5s": {"electrons_per_atom": 0.7, "centre_eV": -5.53, "lower_mark_eV": -5.7, "upper_mark_eV": -5.0}, "Sn 5p": {"electrons_per_atom": 0.9, "centre_eV": -2.97, "lower_mark_eV": -3.7, "upper_mark_eV": -1.7}, "O 2p": {"electrons_per_atom": 5.0, "centre_eV": -1.58, "lower_mark_eV": -4.1, "upper_mark_eV": -0.2}}, "shares_within_0.3_eV_of_the_valence_band_top_percent": {"O 2p": 95, "the rest": 4}, "shares_within_0.3_eV_of_the_conduction_band_bottom_percent": {"In 5s": 16, "O 2p": 15, "Sn 5s": 7, "In 5p": 1, "the rest": 61}, "shares_of_the_highest_filled_state_percent": {"O 2p": 96, "the rest": 4}, "shares_of_the_lowest_empty_state_percent": {"In 5s": 16, "O 2p": 12, "Sn 5s": 7, "the rest": 66}}, "ground_state": {"method": "r²SCAN", "program": "our DFT code", "energy_above_hull_meV_per_atom": 0, "magnetic_order": "none"}, "notes_on_the_results": {"notes": ["The highest energy at which K 3p holds most of the states is −11.52 eV, and the next band begins 5.70 eV above that.", "The rest of the states lies in shells that aren't named, such as most elements' outer s, or in no orbital, as between the atoms. At the conduction-band bottom it is so large that the named shells are a poor description. Most metals' empty p shells aren't projected on, so their neighbours' counts and shares take in part of that weight."]}, "run_times": {"this_property": ["Our DFT code, r²SCAN single point with density of states (11 atoms, 144 k-points, 1,296-point k-mesh for the density of states): 38 s on 16 vCPUs (Intel Xeon)."]}}